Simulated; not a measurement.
{"formula": "Sr2Cu2ZrSe5", "space_group": "C2/m", "property": "relaxed structure and formation energy", "method": {"name": "r²SCAN", "program": "dft", "known_error": "On compounds other than oxides and halides in our tests, it missed measured formation enthalpies by 0.06 eV per atom and volumes by 1.6% on average. Its competing phases and elements may have used any of our builds. Put on one zero, their energies agreed within 0.13 meV per atom in nine of ten, but about one magnetic run in fifty ended in another state."}, "notes": ["A learned potential took the relaxation's first steps, and DFT finished it. No distortion of lower symmetry was looked for, except any that an order of spins or orbitals brings, so the crystal may be unstable against one.", "The hull is built from a list of measured and predicted phases of these elements, in the same method. Most of those were relaxed by a learned potential and then loosely by DFT, which in a few left the potential's cell as it was.", "In our tests the cohesive energies of 22 transition metals missed by 0.4 eV per atom on average, and a compound carries its elements' errors in proportion.", "A label such as Se1 counts that element's sites, in the structure's order.", "Our list of phases has no other structure of this formula, so none was compared.", "r²SCAN puts Cu's and Ag's filled d levels too high, so such a compound's gap is typically 0.6 to 1.1 eV too narrow, and can close."], "caution": "Some of these results are doubtful; see the notes after them.", "structure": {"cell": {"a": 13.59, "b": 4.043, "c": 9.511, "beta": 116.08}, "sites": [["Sr", "4i", 0.1717, 0, 0.7013], ["Cu", "4i", 0.4467, 0, 0.7157], ["Zr", "2a", 0, 0, 0], ["Se", "2d", 0, 0.5, 0.5], ["Se", "4i", 0.1555, 0, 0.3023], ["Se", "4i", 0.3809, 0, 0.0545]], "relaxed_in": "r²SCAN", "before_relaxation": {"source": "a calculated one, made by putting other elements into a structure from the Materials Project or the Crystallography Open Database and relaxing it with the learned potential PET-OMat", "space_group": "C2/m", "cell": {"a": 13.624, "b": 4.049, "c": 9.533, "beta": 115.83}, "sites": [["Sr", "4i", 0.1704, 0, 0.7026], ["Cu", "4i", 0.4479, 0, 0.7201], ["Zr", "2a", 0, 0, 0], ["Se", "2d", 0, 0.5, 0.5], ["Se", "4i", 0.1559, 0, 0.3018], ["Se", "4i", 0.3789, 0, 0.0535]]}}, "values": {"formation_energy_eV_per_atom": -1.476, "energy_above_hull_meV_per_atom": 7, "cohesive_energy_eV_per_atom": 4.45, "band_gap_eV": 0.16, "gap_is_direct": false, "least_direct_gap_eV": 0.35, "density_g_per_cm3": 5.58, "volume_Å3_per_atom": 23.47, "magnetic_order": "none", "dimensions_of_bonding": 3, "is_polar": false, "nearest_neighbours_Å": {"Cu–Se": 2.4, "Zr–Se": 2.72, "Sr–Se": 3.04}, "neighbours": {"Sr": "8 Se at 3.04 to 3.70 Å and 3 Cu (1 at 3.68 and 2 at 3.72 Å) [1 more Se at 4.43 Å]", "Cu": "4 Se (1 at 2.40, 2 at 2.42 and 1 at 2.46 Å) and 2 Zr at 3.19 Å [CuSe₄ tetrahedron, angles 103 to 114°]", "Zr": "6 Se (2 at 2.72 and 4 at 2.78 Å) and 4 Cu at 3.19 Å [ZrSe₆ octahedron, angles 87 to 93°]", "Se1": "2 Cu at 2.46 Å (180° apart) and 4 Sr at 3.04 Å", "Se2": "2 Cu at 2.42 Å (114° apart), 1 Zr at 2.72 Å and 3 Sr (2 at 3.11 and 1 at 3.70 Å)", "Se3": "1 Cu at 2.40 Å, 2 Zr at 2.78 Å and 3 Sr (1 at 3.31 and 2 at 3.38 Å)"}, "lowest_mixture_of_other_formulas": [{"formula": "Cu2ZrSe3", "space_group": "C2/m", "share_of_atoms": 0.6, "formation_energy_eV_per_atom": -0.888, "structure_is_by_analogy": true}, {"formula": "SrSe", "space_group": "Fm-3m", "share_of_atoms": 0.4, "formation_energy_eV_per_atom": -2.376, "structure_is_from": "the Materials Project"}], "energy_above_that_mixture_meV_per_atom": 7}, "notes_on_the_results": {"notes": ["With a gap as narrow as this crystal's, r²SCAN can put the wrong valley lowest, as it does in Ge.", "Through its 8 Se, Sr shares faces with 2 Sr, edges with 5 Sr, 5 Cu and 3 Zr, and corners with 2 Sr, 3 Cu and 3 Zr. Through its 4 Se, Cu shares edges with 5 Sr and 2 Zr, and corners with 3 Sr and 3 Cu (Cu–Se–Cu 114 to 180°). Through its 6 Se, Zr shares edges with 6 Sr, 4 Cu and 2 Zr, and corners with 6 Sr.", "The formation energy is relative to fcc Sr (ferromagnetic in r²SCAN, unlike the real metal; the moments lower that metal by about 8 meV per Sr atom), fcc Cu, ω-Zr (lower in r²SCAN than its usual form) and trigonal Se.", "No moments survive from a start with parallel spins.", "The band gap is indirect, from Γ to the zone-boundary point k = (1, 0, 0). The least direct gap lies at Γ. Here k is in the reciprocal axes of the conventional cell."]}, "run_times": {"relaxation_and_ground_state": ["The learned potential PET-MAD, first guess at the structure, which DFT may not use (10 atoms): 9 s on 4 vCPUs (Intel Xeon).", "r²SCAN single point, 5 runs (10 atoms): from 6 s (54 k-points, light settings) to 20 s (189 k-points) on 4 vCPUs, summing to 64 s.", "r²SCAN relaxation (10 atoms, 108 k-points, 5 steps): 21 s on 4 vCPUs (Intel Xeon 6975P-C).", "r²SCAN single point with band energies, 3 runs (10 atoms, 108 k-points): from 11 s (bands at 11 k-points) to 34 s (bands at 179 k-points) on 4 vCPUs, summing to 74 s.", "Together these used 11 vCPU-minutes."]}}